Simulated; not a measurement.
{"material": "amorphous Hf₅₀Si₄₀Nb₁₀ oxide", "nominal_atomic_percent": {"Hf": 16.39, "Nb": 3.28, "O": 67.21, "Si": 13.11}, "how_its_cells_were_made": "The learned potential PET-MAD-S 1.6 cooled 6 melts of about 101 atoms (starting temperature 4000 to 4500 K) at 89 to 99 K/ps, with its pressure corrected to DFT's, to 45% of their starting temperature, and then to 300 K in a few ps. VASP, in r²SCAN+rVV10 without spin, then relaxed each glass's atoms and volume at 0 K. Springs kept the hot anions from pairing. So fast a quench leaves more disorder than a real glass has, and the composition may really crystallise or unmix.", "cell": "Number 1 of 6. One cell's values scatter about the glass's.", "atoms_in_the_cell": {"Hf": 16, "Nb": 4, "O": 68, "Si": 13}, "structure": {"method": "A learned potential's quench, last relaxed in r²SCAN+rVV10 by our DFT code.", "cubic_cell_side_angstrom": 11.102, "positions_angstrom": {"Hf": [[9.28, 8.12, 1.44], [6.42, 1.92, 7.55], [5.57, 7.25, 5.62], [1.99, 5.03, 3.79], [5.67, 9.62, 8.05], [6.53, 9.04, 2.99], [7.58, 3.82, 5.33], [9.51, 3.55, 10.93], [4.1, 4.39, 6.92], [8.98, 0.39, 1.29], [4.59, 2.96, 4.01], [3.75, 2.86, 9.94], [1.29, 3.8, 8.38], [3.54, 8.0, 2.22], [0.86, 5.58, 10.99], [1.28, 10.53, 2.06]], "Nb": [[0.73, 8.82, 10.62], [6.38, 6.77, 0.63], [6.84, 5.08, 8.78], [8.48, 6.69, 4.12]], "O": [[6.64, 5.01, 1.42], [7.45, 3.85, 7.36], [5.55, 8.45, 1.27], [4.02, 0.72, 4.86], [2.46, 10.59, 6.6], [5.51, 3.05, 5.89], [2.32, 6.94, 3.15], [5.84, 6.21, 10.03], [9.49, 3.81, 5.33], [4.77, 1.24, 10.44], [10.41, 4.81, 0.94], [7.97, 7.48, 11.1], [9.43, 0.94, 3.06], [7.31, 8.22, 4.68], [0.39, 10.52, 3.81], [10.87, 4.41, 9.59], [1.23, 1.33, 1.49], [2.31, 5.42, 7.52], [1.28, 10.78, 10.77], [9.93, 7.44, 3.25], [1.64, 2.15, 9.95], [8.23, 6.34, 8.43], [4.83, 0.52, 7.4], [8.44, 4.89, 3.33], [2.0, 4.92, 1.5], [7.54, 7.23, 2.41], [3.68, 6.37, 5.69], [1.5, 7.36, 9.84], [6.67, 5.68, 4.99], [9.17, 10.6, 5.24], [7.97, 1.71, 6.17], [8.94, 6.72, 5.97], [4.81, 9.46, 6.05], [4.18, 6.39, 1.08], [1.97, 8.81, 1.08], [8.38, 2.94, 1.44], [7.86, 4.25, 10.09], [0.61, 3.64, 3.92], [2.38, 4.62, 10.01], [4.33, 3.76, 0.47], [7.2, 10.78, 7.23], [10.3, 1.54, 10.98], [10.8, 1.51, 5.22], [1.08, 5.98, 5.29], [5.51, 5.82, 7.34], [9.75, 0.08, 7.73], [6.16, 10.21, 9.82], [10.85, 7.37, 0.43], [3.08, 2.95, 7.94], [8.17, 9.74, 1.98], [3.64, 9.21, 8.47], [4.04, 1.66, 2.61], [9.49, 8.61, 7.57], [5.78, 10.83, 3.26], [5.31, 3.55, 8.67], [6.84, 8.09, 7.24], [1.88, 8.01, 6.8], [7.13, 1.51, 9.31], [10.55, 9.89, 1.29], [0.82, 9.62, 8.43], [3.16, 3.84, 5.14], [6.6, 3.19, 3.47], [3.23, 10.17, 2.81], [4.91, 7.94, 3.76], [10.03, 9.51, 9.95], [0.5, 3.39, 6.68], [3.99, 4.55, 2.93], [7.15, 0.65, 0.64]], "Si": [[10.26, 0.31, 4.31], [10.25, 9.79, 8.38], [2.16, 6.53, 6.32], [6.27, 0.63, 10.4], [10.94, 3.13, 5.25], [0.85, 1.23, 11.01], [8.57, 0.21, 6.56], [3.99, 10.88, 6.19], [3.65, 4.88, 1.35], [2.26, 9.33, 7.63], [8.39, 7.47, 7.31], [7.51, 3.98, 2.31], [4.27, 0.22, 3.28]]}}, "density": {"method": "The volume that VASP's r²SCAN+rVV10 gave after the learned potential's quench.", "known_error": "It was 4% from the measured density (root mean square) in 45 oxide glasses and dense films.", "g_per_cm3": 5.68}, "thermal_conductivity": {"method": "Calculated by the harmonic theory of Allen and Feldman, in r²SCAN+rVV10 without spin, by our plane-wave PAW DFT code. That relaxed the cell's atoms again at its volume, to 0.003 eV/Å, and found its force constants by perturbation theory, at 500 eV and Γ. They were interpolated to 4×4×4 wavevectors, with the long-ranged forces of the Born charges. A mode's diffusivity sums its couplings to the others by the heat flux, and we gave that sum's delta function a Gaussian's standard deviation of 1.3 meV, which is four spacings of the lower half of the modes. The modes have Bose–Einstein statistics, and the structure is frozen at every temperature. Anharmonicity, the long free paths of sound waves, any electrons' heat and a film's interfaces are left out.", "known_error": "It usually reads low, and it failed its check on films. For about 55 bulk oxide glasses at room temperature, it gave a median 0.8 of the measured value, and 0.65 to 1.1 for eight in ten. About a quarter of those were measured as diffusivities, which we multiplied by our own heat capacities. For 19 oxide and nitride films the median was 0.8 too, but that range was 0.5 to 1.6, and it predicted the changes between one laboratory's films no better than assuming none. In–Zn and In–Ga–Zn oxides read 0.45 to 0.75, and no oxide of Hf or Zr could be checked. Other temperatures are nearly unchecked, and the cold values can be much lower still, as Si₃N₄'s was at 100 K.", "cautions": ["Some of these results are doubtful; see the notes after them."], "at_300_k_w_per_m_k": 0.617, "along_x_y_and_z_at_300_k_w_per_m_k": [0.613, 0.582, 0.657], "by_temperature_w_per_m_k": {"100 K": 0.314, "150 K": 0.425, "200 K": 0.508, "250 K": 0.57, "300 K": 0.617, "400 K": 0.681, "500 K": 0.719, "600 K": 0.743}, "notes_on_the_results": {"cautions": ["In this cell, some interpolated modes away from Γ are imaginary, and are left out."]}}, "dielectric_response": {"method": "Perturbation theory in r²SCAN+rVV10 by our DFT code, on a shifted 2×2×2 mesh, with the ions' part from the harmonic modes at Γ. One soft mode can dominate that part in a cell.", "known_error": "These weren't themselves checked against measurements. In 356 oxide cells both constants were a median 2% above those of a method in VASP, whose static constant erred by about 25% against measured oxides. That one was 1.6 to 1.8 times too high for five of nine films with much La or Zr, and only 0.4 to 0.6 of the four highest measured constants, those of Nb₂O₅, SrTa₂O₆, LaLuO₃ and a bismuth borate.", "electronic_dielectric_constant": 3.35, "static_dielectric_constant": 10.9, "mean_born_charges_e": {"Hf": 4.57, "Nb": 5.45, "O": -2.08, "Si": 3.57}}, "run_times": ["r²SCAN+rVV10 relaxation, perturbation theory with a field and Allen–Feldman sums in our DFT code (101 atoms): 717 s on 16 vCPUs (AMD EPYC)."]}